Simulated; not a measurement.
{"subject": "Diffusion of one W adatom on W(110) with Ni in a quarter of its top layer", "series": ["Adatoms on W(110) with Ni in a quarter of its top layer, in which the adatom changes", "W adatoms on W(110), with a solute in a quarter of its top layer, in which the solute changes"], "substrate": "The cell has Ni₄W₆₀ and one adatom, in 10.95 × 10.95 Å at 109°, and is 22.2 Å high. It was cut from the bcc crystal (a = 3.162 Å in r²SCAN+rVV10), with close-packed rows along x, and its lowest 32 atoms are held. The added element's arrangement is a chosen model, p(2×2), and wasn't compared with others, such as mixed, clustered or misfitted ones. The clean slab was relaxed in each semilocal method, also from one random shake, which found nothing lower by over 0.02 eV. No other reconstruction was tried, whatever the real face does.", "method": {"r²SCAN+rVV10": "Plane-wave PAW in the DFT code, with a cutoff of 510 eV (the middle of a smooth one), 3 × 3 k-points centred on Γ, Gaussian smearing of 0.15 eV extrapolated to zero, and a dipole correction. Sites and saddles were run without spin, unless a test of each found a lower magnetic state. Each site and saddle is converged to 0.03 eV/Å on DFT's own forces, and each saddle's DFT curvature along its path is negative or nearly zero, unless a doubt says otherwise. Forces had an SCF tolerance of 1e-6 eV an atom, which is looser than the default. Each energy had the default, and the program's search for lower electronic states.", "PBEsol": "Converged in the same way at its own lattice constant (-0.2%), with a cutoff of 420 eV. Its points began at r²SCAN+rVV10's, and it had no search of its own for other sites or paths.", "RPBE": "Converged in the same way at its own lattice constant (+1.1%), with a cutoff of 420 eV. Its points began at r²SCAN+rVV10's, and it had no search of its own for other sites or paths.", "search": "The learned potential PET-OMat-S v1.0.0, corrected to this case's 25 r²SCAN+rVV10 points, proposed the structures. From 14 unlike places it found 2 sites and traced 5 paths between sites, and 2 exchanges with one surface atom, of which DFT followed the lowest if it came within about 0.6 eV of the hops. Every energy here is DFT's, but which sites a saddle joins, and the stability of each point in other directions, rest on that corrected potential.", "left_out": "The energies have no zero-point or thermal part, and no spin–orbit coupling. The cell is neutral, and the surface has no defects but those named."}, "known_errors": ["No measurement on a strained, capped, alloyed or partly covered metal was compared. Against 87 measured barriers on flat faces, mostly of metals, r²SCAN+rVV10's median error is 26% (0.08 eV), more often too high than too low, which misses our mark of 20%. Between cases that share an adatom or a substrate and differ by over 0.1 eV, it has the right order in 169 of 186 pairs, with a mean error of 47% of the mean difference. The measurements have errors too, and those of different laboratories sometimes differ severalfold. On the 67 that all three have, the median errors are 25% in r²SCAN+rVV10, 26% in PBEsol and 19% in RPBE.", "Against 26 measured adsorption energies of metal atoms, nearly all on metals, r²SCAN+rVV10's median error is 26% (0.53 eV; always guessing the measured median gives 15%), and it binds too strongly in 21. That misses our mark of 10%.", "A harder search from other starts, begun on another potential, was made for 24 random cases of this sort. It changed none of 31 barriers by over 0.03 eV, and 2 more had a value in only one of the searches. Rearranged structures are only met by chance, and it met one over 0.1 eV below the usual search's lowest in 1 of those cases. In one its lowest site was 1.6 eV (20%) higher.", "In 15 random cases on flat metals, two more layers with a finer k-mesh and more vacuum changed barriers by a mean of 0.01 eV (2% of their mean size) and at most 0.03 eV, and adsorption energies by a mean of 0.04 eV (1% or less of their mean size) and at most 0.14 eV. In 1 case the larger cell gave no barrier. In one more the two cells' lowest sites were unlike structures, 2.8 eV apart.", "In 11 random cases on flat metals, a wider cell changed barriers by a mean of 0.01 eV (3% of their mean size) and at most 0.07 eV, and adsorption energies by a mean of 0.04 eV (1% of their mean size) and at most 0.11 eV. In one more the two cells' lowest sites were unlike structures, 1.1 eV apart."], "meanings": "An adsorption energy is from the clean slab and the free atom, and is negative where the atom binds. A barrier for hopping is the highest saddle on the lowest route that was found from the adatom's lowest site to a copy of it, less that site's energy. A structure counts as rearranged, and not as a site, if an atom of the slab has left its place, or if the adatom lies over 2 Å below where it would touch the slab from above (by covalent radii). In an exchange the adatom takes a surface atom's place, and that atom becomes the adatom. Its barrier also counts from the lowest site.", "energies_eV": {"barrier for hopping, in the easiest direction": {"r²SCAN+rVV10": 1.564, "PBEsol": 1.539, "RPBE": 1.347}, "barrier for exchange with a surface atom": {"r²SCAN+rVV10": 1.634, "PBEsol": 1.458, "RPBE": 1.367}, "adsorption energy": {"r²SCAN+rVV10": -7.152, "PBEsol": -7.92, "RPBE": -6.565}, "energy after an exchange, from the adatom's lowest site": {"r²SCAN+rVV10": -1.477}}, "agreement_between_methods": ["The barrier for hopping spans 0.217 eV among these 3 methods, or 15% of their mean size.", "The adsorption energy spans 1.355 eV among these 3 methods, or 19% of their mean size.", "Of the easiest hop and exchange, the easiest hop is lower in r²SCAN+rVV10 and RPBE, while exchange is lower in PBEsol.", "They agree on the sign of each energy that more than one of them gives."], "rates_per_second": {"about": "At 25, 100, 250 and 400 °C, for crossing one copy of that saddle from the site that its barrier counts from, by transition-state theory with no tunnelling or recrossing. Every method takes r²SCAN+rVV10's prefactors, which treat the adatom alone, on a held slab, as a quantum harmonic oscillator. The prefactors haven't been checked against measurements, and an error of 0.1 eV in a barrier changes a rate 49-fold at 25 °C and 5.6-fold at 400 °C.", "hopping, in the easiest direction": {"prefactor": "2.7e12, 2.7e12, 2.7e12, 2.7e12 (from vibrations of 2.9, 3.7 and 5.0 THz at the site, and 3.4 and 5.8 THz across the saddle)", "r²SCAN+rVV10": "9.9e-15, 2.0e-9, 2.3e-3, 5.3e0", "PBEsol": "2.6e-14, 4.4e-9, 4.0e-3, 8.1e0", "RPBE": "4.6e-11, 1.7e-6, 2.9e-1, 2.2e2", "fastest_over_slowest": "4.7e3, 8.5e2, 1.2e2, 42"}, "exchange with a surface atom": {"prefactor": "2.7e12, 2.7e12, 2.7e12, 2.7e12 (assumed to be that for hopping in the easiest direction, so these rates may be tenfold off or more)", "r²SCAN+rVV10": "6.5e-16, 2.3e-10, 4.9e-4, 1.6e0", "PBEsol": "6.1e-13, 5.5e-8, 2.4e-2, 3.3e1", "RPBE": "2.1e-11, 9.3e-7, 1.8e-1, 1.6e2", "fastest_over_slowest": "3.3e4, 4.0e3, 3.7e2, 1.0e2"}}, "routes_in_r²SCAN+rVV10": {"barrier for hopping, in the easiest direction": "Routes of this height span the whole plane. On the corrected potential one of them has 2 moves, of 2.8 and 2.8 Å, and advances by (1.8, -5.2) Å.", "barrier for exchange with a surface atom": "On the corrected potential the Ni atom that is pushed out ends 3.1 Å from where the adatom was."}, "sites_and_saddles_in_r²SCAN+rVV10": {"lowest site": {"place": "a long bridge (the lattice's own site)", "nearest_neighbours_A": "1 Ni at 2.32, 1 W at 2.49, 2 W at 2.58", "height_over_the_clean_slab's_outermost_atom_A": 1.53, "most_displaced_atom_of_the_slab": "Ni, by 0.33 Å", "adatom's_Bader_charge_e": -0.08, "adatom's_Hirshfeld_moment_muB": 0.0, "change_in_the_work_function_eV": -0.35, "atoms_around_the_adatom_A": "W 0.00 0.00 0.00; Ni -1.00 -1.41 -1.56; W 1.14 1.61 -1.51; W 1.81 -1.12 -1.45; W -1.66 1.33 -1.46; W 0.09 0.13 -3.61; W -3.55 -1.16 -1.53; W 0.09 -3.74 -1.53"}, "saddle of the hop": {"energy_over_the_lowest_site_eV": 1.564, "place": "a short bridge", "nearest_neighbours_A": "1 W at 2.34, 1 W at 2.40", "height_over_the_clean_slab's_outermost_atom_A": 1.86, "most_displaced_atom_of_the_slab": "W, by 0.16 Å", "adatom's_Bader_charge_e": -0.14, "adatom's_Hirshfeld_moment_muB": 0.0, "change_in_the_work_function_eV": -0.37, "adatom's_rough_share_of_the_motion_along_the_path": 0.9, "atoms_around_the_adatom_A": "W 0.00 0.00 0.00; W 0.58 -1.33 -1.83; W -0.34 1.44 -1.89; Ni -2.10 -1.20 -1.92; W 2.34 1.24 -1.75; W -3.06 1.34 -1.82; Ni 3.35 -1.22 -2.01"}, "saddle of the exchange": {"energy_over_the_lowest_site_eV": 1.634, "nearest_neighbours_A": "1 Ni at 2.33, 1 W at 2.49, 2 W at 2.53", "height_over_the_clean_slab's_outermost_atom_A": 1.13, "most_displaced_atom_of_the_slab": "Ni, by 1.68 Å, with its neighbours 1 W at 2.33, 1 W at 2.43, 2 W at 2.49 Å", "adatom's_Bader_charge_e": -0.1, "adatom's_Hirshfeld_moment_muB": 0.34, "cell's_moment_muB": 0.32, "change_in_the_work_function_eV": 0.03, "adatom's_rough_share_of_the_motion_along_the_path": 0.36, "atoms_around_the_adatom_A": "W 0.00 0.00 0.00; Ni 1.35 1.90 -0.05; W -1.28 -1.81 -1.14; W -2.06 0.97 -1.11; W 1.60 -1.62 -1.11; W -0.23 -0.32 -3.19; W -0.19 3.53 -1.13; W 3.39 0.99 -1.13; W 2.48 -0.29 -3.24; W -1.10 2.24 -3.24"}, "end of the exchange": {"energy_over_the_lowest_site_eV": -1.477, "nearest_neighbours_A": "1 Ni at 2.40, 2 W at 2.69, 1 W at 2.70, 2 W at 2.71, 1 W at 2.74, 2 W at 3.11, 1 W at 3.14", "height_over_the_clean_slab's_outermost_atom_A": 0.09, "most_displaced_atom_of_the_slab": "Ni, by 2.52 Å, with its neighbours 2 W at 2.40, 2 W at 2.73 Å", "place": "in the place of the atom that it pushed out", "adatom's_Bader_charge_e": 0.05, "adatom's_Hirshfeld_moment_muB": 0.0, "change_in_the_work_function_eV": -0.1, "atoms_around_the_adatom_A": "W 0.00 0.00 0.00; Ni 0.99 1.40 1.67; W -2.69 0.02 -0.06; W 0.92 -2.53 -0.06; W -0.89 -1.26 -2.22; W 2.71 0.09 0.00; W -0.82 2.58 0.00; W 0.96 1.36 -2.19; W 1.84 -1.22 -2.19; W -1.77 1.33 -2.19; W -1.81 -2.56 -0.08; W 1.94 2.75 -0.07"}, "other site 1": {"energy_over_the_lowest_site_eV": 0.49, "place": "a long bridge (the lattice's own site)", "nearest_neighbours_A": "2 W at 2.40, 1 W at 2.72", "height_over_the_clean_slab's_outermost_atom_A": 1.82, "most_displaced_atom_of_the_slab": "Ni, by 0.14 Å", "adatom's_Bader_charge_e": -0.16, "adatom's_Hirshfeld_moment_muB": 0.0, "change_in_the_work_function_eV": -0.38, "atoms_around_the_adatom_A": "W 0.00 0.00 0.00; W 1.04 1.21 -1.80; W -0.79 -1.39 -1.80; W -1.71 1.21 -1.73; Ni 1.88 -1.33 -1.85; W 0.14 -0.10 -3.95"}}, "clean_surface": {"work_function_eV": {"r²SCAN+rVV10": 4.77, "PBEsol": 4.73, "RPBE": 4.49}, "top_layer's_d_band_centre_from_the_Fermi_level_eV": {"r²SCAN+rVV10": {"Ni": -1.64, "W": -0.04}}}, "free_atom": {"moment_muB": {"r²SCAN+rVV10": 6.0, "PBEsol": 6.0, "RPBE": 6.0}, "note": "Each is that method's lowest state, while the real atom has 4 unpaired electrons (by ASE's table)."}, "run_times": ["r²SCAN+rVV10 relaxation of a bulk metal in the DFT code (1 atoms): 9 s on 8 vCPUs (AMD EPYC).", "r²SCAN+rVV10 relaxation of a clean slab (64 atoms): 686 s on 16 vCPUs (AMD EPYC).", "search for sites and paths on the learned potential PET-OMat-S v1.0.0 (65 atoms): 192 s on 8 vCPUs (AMD EPYC).", "r²SCAN+rVV10 single points that steer the search in the DFT code, 7 runs (65 atoms): 93 to 649 s each on 16 vCPUs (AMD EPYC, AMD EPYC 9755, Intel Xeon, Intel Xeon 6975P-C).", "search for sites and paths on the learned potential PET-OMat-S v1.0.0, corrected to the DFT points so far, 3 runs (65 atoms): 120 to 296 s each on 8 vCPUs (AMD EPYC).", "r²SCAN+rVV10 points that settle a minimum, and its search for lower states, in the DFT code, 3 runs (65 atoms): 945 to 2,695 s each on 16 vCPUs (Intel Xeon, Intel Xeon 6975P-C).", "r²SCAN+rVV10 points that settle a saddle, and its search for lower states, in the DFT code, 2 runs (65 atoms): 832 to 3,087 s each on 16 vCPUs (AMD EPYC, Intel Xeon).", "r²SCAN+rVV10 single point of a clean slab, with the search for lower states, in the DFT code (64 atoms): 1,174 s on 16 vCPUs (Intel Xeon).", "r²SCAN+rVV10 states of a free atom in the DFT code (1 atoms): 32 s on 8 vCPUs (AMD EPYC).", "r²SCAN+rVV10 single points for the adatom's vibrations in the DFT code, 2 runs (65 atoms): 480 to 597 s each on 16 vCPUs (AMD EPYC 9755, Intel Xeon).", "PBEsol relaxation of a bulk metal in the DFT code (1 atoms): 8 s on 8 vCPUs (AMD EPYC).", "PBEsol relaxation of a clean slab, 2 runs (64 atoms): 39 to 462 s each on 16 vCPUs (AMD EPYC, AMD EPYC 9755).", "PBEsol single point of a clean slab, with the search for lower states, in the DFT code (64 atoms): 323 s on 16 vCPUs (Intel Xeon 6975P-C).", "PBEsol states of a free atom in the DFT code (1 atoms): 13 s on 8 vCPUs (AMD EPYC).", "PBEsol points that settle a minimum, and its search for lower states, in the DFT code (65 atoms): 501 s on 16 vCPUs (Intel Xeon).", "PBEsol points that settle a saddle, and its search for lower states, in the DFT code, 2 runs (65 atoms): 476 to 1,374 s each on 16 vCPUs (Intel Xeon, Intel Xeon 6975P-C).", "RPBE relaxation of a bulk metal in the DFT code (1 atoms): 7 s on 8 vCPUs (AMD EPYC).", "RPBE relaxation of a clean slab, 2 runs (64 atoms): 30 to 217 s each on 16 vCPUs (AMD EPYC 9R45, Intel Xeon).", "RPBE single point of a clean slab, with the search for lower states, in the DFT code (64 atoms): 786 s on 16 vCPUs (Intel Xeon).", "RPBE states of a free atom in the DFT code (1 atoms): 13 s on 8 vCPUs (AMD EPYC).", "RPBE points that settle a minimum, and its search for lower states, in the DFT code (65 atoms): 533 s on 16 vCPUs (AMD EPYC 9755).", "RPBE points that settle a saddle, and its search for lower states, in the DFT code, 2 runs (65 atoms): 286 to 1,420 s each on 16 vCPUs (AMD EPYC, Intel Xeon)."]}